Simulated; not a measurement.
{"formula": "Ca2IrPdP2", "space_group": "Pmc2_1", "property": "Bader charges", "method": {"name": "r²SCAN, with Bader's analysis of the density", "program": "our DFT code", "known_error": "In our tests on over 100 crystals, our DFT code's and VASP's mean charges of an element differed by 0.01 e in the median, and by about 0.3 e at most, in perchlorates, where our DFT code's match a calculation with all the electrons."}, "notes": ["Sites are numbered by element in the order of the structure's list, and are given only where an element's atoms differ by 0.05 e or more.", "A Bader charge is not an oxidation state: in a salt it's usually smaller, and in an alloy it also counts how the atoms share the space.", "Our own script averages the atoms' charges, and gives any maximum of the density on a bond between two like atoms of a non-metal or metalloid to those atoms.", "Electrons between the atoms, as in an electride, count as an atom's unless the density has a maximum there.", "The values leave out spin–orbit coupling."], "structure": {"cell": {"a": 4.338, "b": 8.278, "c": 6.55}, "sites": [["Ca", "2a", 0, 0.0907, 0], ["Ca", "2a", 0, 0.3665, 0.4551], ["Ir", "2b", 0.5, 0.1563, 0.6857], ["Pd", "2b", 0.5, 0.333, 0.0871], ["P", "2b", 0.5, 0.1097, 0.3305], ["P", "2b", 0.5, 0.4198, 0.7554]], "relaxed_in": "r²SCAN", "starting_structure": "a calculated one, made by putting other elements into a structure from the Materials Project or the Crystallography Open Database and relaxing it with the learned potential PET-OMat"}, "values": {"mean_charges_e": {"Ca": 1.43, "Ir": -0.85, "Pd": -0.56, "P": -0.73}, "charges_of_unlike_sites_e": {"P1": -0.83, "P2": -0.62}, "mean_basin_volumes_Å3": {"Ca": 13.3, "Ir": 24.9, "Pd": 22.8, "P": 21.6}}, "ground_state": {"method": "r²SCAN", "program": "our DFT code", "energy_above_hull_meV_per_atom": 58, "magnetic_order": "none"}, "run_times": {"this_property": ["Our DFT code, r²SCAN single point with Bader charges (12 atoms, 360 k-points): 57 s on 4 vCPUs (AMD EPYC)."]}}